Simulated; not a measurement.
{"formula": "BaTe", "space_group": "P6_3/mmc", "property": "point defect", "of": {"defect": "F on Te's site"}, "method": {"name": "DD-RSH-CAM supercell at one k-point, with the atoms held where r²SCAN+rVV10 left them after a search in PBEsol, and corrected for its size", "program": "VASP 6.6.1, with our DFT code for the band gap and the permittivities, and pydefect 0.10.1 for the correction", "known_error": "Seventeen donors' levels were 0.19 eV from measured ones on average, but the six deeper than 0.1 eV were 0.4 off and the worst 1.7."}, "notes": ["Charges from +1 to −1 were calculated, in a supercell of 48 atoms whose images lie 9.6 Å apart. There, at one mean-value k-point, away from Γ, VASP relaxed 13 defect structures with PBEsol, and then, with r²SCAN+rVV10, the best at each charge that the defect held. A relaxation stops, often at its first step in the second functional, once it is predicted to gain under 4 meV more in the first or 8 meV in the second, and that gain is counted. One that runs out of steps may have up to 50 meV left. The size correction (after Kumagai and Oba) uses a static permittivity of 9.3 to 13.2 by axis.", "The exact exchange is cut off at 7.9 Å, the radius of a sphere of the supercell's volume, but the nearest images lie only 9.6 Å apart. A bond's or an ion's electrons spread over an Å or two, so they partly exchange with their own copies, which lowers the valence band, and can put a level in DD-RSH-CAM too high in the gap by perhaps 0.2 eV.", "The remaining notes are on the crystal's structure and ground state.", "The gap in r²SCAN+rVV10 is typically 20 to 30% too narrow, by our tests."], "caution": "Some of these results are doubtful; see the notes after them.", "values": {"stable_charges": null, "transition_levels": null}, "structure": {"cell": {"a": 4.803, "c": 8.586}, "sites": [["Ba", "2c", "1/3", "2/3", 0.25], ["Te", "2a", 0, 0, 0]], "relaxed_in": "r²SCAN+rVV10", "starting_structure": "a calculated one from the Alexandria database"}, "ground_state": {"method": "r²SCAN+rVV10", "program": "our DFT code", "energy_above_hull_meV_per_atom": 79, "magnetic_order": "none"}, "notes_on_the_results": {"notes": ["VASP then ran DD-RSH-CAM on three of the defect's structures and on the perfect cell, with the atoms held. Those are the states that were stable in r²SCAN or might become so, and the hybrid hasn't tested any other charge. The valence-band top is the perfect cell's highest level, moved by r²SCAN's step from its k-point to the true top, and the gap of 2.4 eV is DD-RSH-CAM's by our DFT code. These values leave out spin–orbit coupling, which narrows the ground state's gap by 0.09 eV. DD-RSH-CAM's share of exact exchange falls from 100% at short range to 18% at long range, which is the inverse of the crystal's electronic permittivity, and is half way between at 0.4 Å.", "Its levels in DD-RSH-CAM aren't settled, since the exact exchange reaches too far for a supercell of this shape.", "Counting from the valence-band top, the study from r²SCAN+rVV10's energies, in HSE06's gap of 2.0 eV, has (+1/0) shallow, about 0.06 eV from the conduction-band bottom by a hydrogen-like model.", "These further numbers aren't settled. By DD-RSH-CAM's own states, at +1, 0 and −1, (+1/0) lies 0.07 eV below the conduction-band bottom.", "The remaining notes are on the crystal's structure and ground state.", "The crystal lies 79 meV per atom above another structure of this formula, a measured one (COD 9008602) in space group Fm-3m."]}, "run_times": {"this_property": ["Our DFT code, r²SCAN DFPT permittivity and Born charges with their ground state (4 atoms, 144 k-points, 405-point k-mesh for the density and further k-points of its own for the field's response): 76 s on 4 vCPUs (Intel Xeon).", "Our DFT code, RPA@r²SCAN dielectric matrix at one q-point with its ground state (4 atoms, 4 k-points, 716 empty bands, 150 eV screening cutoff): 8 s on 16 vCPUs (Intel Xeon).", "Our DFT code, DD-RSH-CAM single point (4 atoms, 75 k-points): 21 s on 16 vCPUs (Intel Xeon).", "Our DFT code, DD-RSH-CAM's screened stand-in single point with band energies (4 atoms, 75 k-points, bands at 1 k-point): 12 s on 16 vCPUs (AMD EPYC).", "Our DFT code, r²SCAN single point, 2 runs (4 atoms): 4 s (75 k-points) and 5 s (320 k-points) on 4 vCPUs (AMD EPYC).", "Our DFT code, r²SCAN single point with band energies, 3 runs (4 atoms): from 5 s (75 k-points, bands at 19 k-points) to 7 s (144 k-points, bands at 4 k-points) on 4 vCPUs, summing to 19 s.", "Our DFT code, HSE06 single point with band energies (4 atoms, 75 k-points, bands at 1 k-point): 20 s on 16 vCPUs (Intel Xeon).", "Our DFT code, r²SCAN DFPT Γ-point phonons, permittivity and Born charges with their ground state (4 atoms, 144 k-points, 405-point k-mesh for the density and further k-points of its own for the field's response): 99 s on 4 vCPUs (Intel Xeon).", "pydefect, finite-size charge corrections, 17 runs: 2 to 5 s each on 4 vCPUs, summing to 53 s.", "Its runs, timed or not, include those on the perfect crystal, and the semilocal search for the defect's structures."]}}